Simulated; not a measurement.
{"formula": "KAuO2", "space_group": "Cmcm", "property": "Bader charges", "method": {"name": "r²SCAN, with Bader's analysis of the density", "program": "our DFT code", "known_error": "In our tests on over 100 crystals, our DFT code's and VASP's mean charges of an element differed by 0.01 e in the median, and by about 0.3 e at most, in perchlorates, where our DFT code's match a calculation with all the electrons."}, "notes": ["A Bader charge is not an oxidation state: in a salt it's usually smaller, and in an alloy it also counts how the atoms share the space.", "Our own script averages the atoms' charges, and gives any maximum of the density on a bond between two like atoms of a non-metal or metalloid to those atoms.", "The values leave out spin–orbit coupling.", "The remaining notes are on the crystal's structure and ground state.", "In our tests on compounds of Rh, Ir, Pd, Pt or Au with oxygen or a halogen, the gap in r²SCAN was typically 30 to 50% narrower than HSE06's, which may itself be too wide."], "values": {"mean_charges_e": {"K": 0.86, "Au": 1.08, "O": -0.97}, "mean_basin_volumes_Å3": {"K": 20.0, "Au": 22.2, "O": 16.1}}, "structure": {"cell": {"a": 4.232, "b": 11.992, "c": 6.01}, "sites": [["K", "4c", 0, 0.2067, 0.25], ["Au", "4c", 0, 0.4972, 0.25], ["O", "8f", 0, 0.389, 0.5055]], "relaxed_in": "r²SCAN", "starting_structure": "a calculated one from the Materials Cloud three-dimensional crystals database, as copied in the data set Massive Atomic Diversity"}, "ground_state": {"method": "r²SCAN", "program": "our DFT code", "energy_above_hull_meV_per_atom": 12, "magnetic_order": "none"}, "notes_on_the_results": {"notes": ["The basins leave out 3% of the cell, where the density is under 0.001 electrons per bohr³.", "The remaining notes are on the crystal's structure and ground state.", "The crystal lies 12 meV per atom above another structure of this formula, one from our own calculations in space group Cmce.", "Another structure of this formula, a measured one (COD 1510202) in space group Pmmm, lies 6 meV per atom below the crystal."]}, "run_times": {"this_property": ["Our DFT code, r²SCAN single point with Bader charges (8 atoms, 240 k-points): 10 s on 4 vCPUs (AMD EPYC)."]}}